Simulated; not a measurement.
{"formula": "Sc5Sn", "space_group": "Cmmm", "property": "plasma frequency and Fermi velocity", "method": {"name": "r²SCAN", "program": "The DFT code and BoltzTraP2 26.3.1", "known_error": "In our tests on 28 metals, its plasma frequencies missed the measured ones by 13% in the median and were mostly too high, most of all in the magnets Fe and FeSn, at 1.7 and 2.6 times the measured."}, "notes": ["BoltzTraP2 interpolated the bands from 1708 irreducible k-points. The sums over the Fermi surface are at 300 K, without spin–orbit coupling. The plasma frequency is Drude's, unscreened. All electrons are taken to have one mean free path λ, which isn't calculated. Correlations that make electrons heavier are left out.", "These are the figures of the magnetic order that is given, and can change much with that order.", "The remaining notes are on the crystal's structure and ground state.", "r²SCAN can give a metal moments that are too large, or that the real one lacks, and can choose the wrong order."], "caution": "The crystal's structure or ground state is in some doubt; see the notes after the results.", "structure": {"cell": {"a": 4.477, "b": 14.162, "c": 4.481}, "sites": [["Sc", "2a", 0, 0, 0], ["Sc", "4i", 0, 0.3328, 0], ["Sc", "4j", 0, 0.1602, 0.5], ["Sn", "2c", 0.5, 0, 0.5]], "relaxed_in": "r²SCAN", "starting_structure": "a calculated one from the Alexandria database"}, "values": {"plasma_frequency_eV": 2.06, "rms_fermi_velocity_1e5_m_per_s": 2.28, "resistivity_times_mean_free_path_1e-16_ohm_m2": 29.4, "lowest_plasma_frequency_eV": 1.84, "highest_plasma_frequency_eV": 2.27, "resistivity_times_mean_free_path_along_best_axis_1e-16_ohm_m2": 24.6, "resistivity_times_mean_free_path_along_worst_axis_1e-16_ohm_m2": 35.1, "spin_polarisation_of_current_percent": -1}, "ground_state": {"method": "r²SCAN", "program": "dft", "energy_above_hull_meV_per_atom": 39, "magnetic_order": "ferromagnetic", "kind_of_order_is_decided_in_this_method": false}, "notes_on_the_results": {"notes": ["The plasma frequency is 2.27 eV along c, 2.05 along a and 1.84 along b, with a root mean square of 2.06.", "The resistivity times λ is 24.6 × 10⁻¹⁶ Ω m² along c, 30.4 along a and 35.1 along b, with a harmonic mean of 29.4.", "The mean plasma frequency is 1.45 eV for the majority spin and 1.47 eV for the minority spin, which add in squares. In these sums the two spins have 0.50 and 0.24 states per eV and atom, with root-mean-square velocities of 1.95 and 2.86 × 10⁵ m/s. With one relaxation time, the current's spin polarisation is 1%, in favour of the minority spin.", "The remaining notes are on the crystal's structure and ground state.", "The magnetic order is undecided, since the lowest states are too close to rank with confidence."]}, "run_times": {"this_property": ["r²SCAN single point with band energies, 8 runs (6 atoms, 648 k-points, spin-polarised): from 18 s (bands at 116 k-points) to 29 s (bands at 854 k-points) on 16 vCPUs (AMD EPYC), summing to 3.0 min.", "BoltzTraP2, band interpolation and Boltzmann transport, 4 runs (6 atoms): from 4 s (12 bands, 116 irreducible k-points) to 15 s (13 bands, 1,708 irreducible k-points) on 4 vCPUs (Intel Xeon), summing to 28 s.", "Together these used 49 vCPU-minutes."]}}